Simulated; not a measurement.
{"formula": "Ag2AlAsSe4", "space_group": "I-4", "property": "relaxed structure and formation energy", "method": {"name": "r²SCAN+rVV10", "program": "dft"}, "notes": ["A learned potential took the relaxation's first steps, and DFT finished it. No distortion of lower symmetry was looked for, except any that an order of spins or orbitals brings, so the crystal may be unstable against one.", "The hull is built from a list of measured and predicted phases of these elements, in the same method. Most of those were relaxed by a learned potential and then loosely by DFT, which in a few left the potential's cell as it was.", "In our tests the cohesive energies of 22 transition metals missed by 0.4 eV per atom on average, and a compound carries its elements' errors in proportion.", "A label such as Ag1 counts that element's sites, in the structure's order.", "The formation energy is relative to fcc Ag, fcc Al, grey As and trigonal Se.", "Our list of phases has no other structure of this formula, so none was compared.", "r²SCAN+rVV10 puts Cu's and Ag's filled d levels too high, so such a compound's gap is typically 0.6 to 1.1 eV too narrow, and can close."], "values": {"formation_energy_eV_per_atom": -0.3, "energy_above_hull_meV_per_atom": 127, "cohesive_energy_eV_per_atom": 3.29, "band_gap_eV": 1.1, "gap_is_direct": false, "least_direct_gap_eV": 1.31, "density_g_per_cm3": 5.08, "volume_Å3_per_atom": 25.9, "magnetic_order": "none", "dimensions_of_bonding": 3, "is_polar": false, "nearest_neighbours_Å": {"Al–Se": 2.39, "As–Se": 2.6, "Ag–Se": 2.63}, "neighbours": {"Ag1": "4 Se at 2.65 Å [AgSe₄ tetrahedron, angles 105 to 120°]", "Ag2": "4 Se at 2.63 Å [AgSe₄ tetrahedron]", "Al": "4 Se at 2.39 Å [AlSe₄ tetrahedron]", "As": "4 Se at 2.60 Å [AsSe₄ tetrahedron]", "Se": "1 Al at 2.39 Å, 1 As at 2.60 Å and 2 Ag at 2.63 and 2.65 Å"}, "lowest_mixture_of_other_formulas": [{"formula": "AgAlSe2", "space_group": "I-42d", "share_of_atoms": 0.5, "formation_energy_eV_per_atom": -0.712, "structure_is_from": "the Materials Project"}, {"formula": "AgAsSe2", "space_group": "R-3", "share_of_atoms": 0.5, "formation_energy_eV_per_atom": -0.141, "structure_is_by_analogy": true}], "energy_above_that_mixture_meV_per_atom": 127}, "structure": {"cell": {"a": 6.054, "c": 11.308}, "sites": [["Ag", "2a", 0, 0, 0], ["Ag", "2c", 0, 0.5, 0.25], ["Al", "2b", 0, 0, 0.5], ["As", "2d", 0, 0.5, 0.75], ["Se", "8g", 0.2304, 0.2342, 0.618]], "relaxed_in": "r²SCAN+rVV10", "before_relaxation": {"source": "a calculated one from the Alexandria database", "space_group": "I-4", "cell": {"a": 6.112, "c": 11.585}, "sites": [["Ag", "2a", 0, 0, 0], ["Ag", "2c", 0, 0.5, 0.25], ["Al", "2b", 0, 0, 0.5], ["As", "2d", 0, 0.5, 0.75], ["Se", "8g", 0.2293, 0.2348, 0.6182]]}}, "notes_on_the_results": {"notes": ["Through its 4 Se, each Ag shares corners with 4 Ag (Ag–Se–Ag 103°), 4 Al and 4 As. Through its 4 Se, Al shares corners with 8 Ag and 4 As. Through its 4 Se, As shares corners with 8 Ag and 4 Al.", "No moments survive from a start with parallel spins.", "The band gap is indirect, from a point near k = (0.34, 0.07, 0) to a point near k = (0, 0, 0.27). The least direct gap lies at a point near k = (0, 0, 0.42). Here k is in the reciprocal axes of the conventional cell."], "on_the_method": {"known_error": "On compounds with a large volume per atom in our tests, it missed measured formation enthalpies by 0.06 eV per atom and volumes by 1.7% on average. Its competing phases and elements may have used any of our builds. Put on one zero, their energies agreed within 0.13 meV per atom in nine of ten, but about one magnetic run in fifty ended in another state."}}, "run_times": {"relaxation_and_ground_state": ["The learned potential PET-MAD, first guess at the structure, which DFT may not use (8 atoms): 12 s on 4 vCPUs (AMD EPYC).", "r²SCAN+rVV10 single point, 2 runs (8 atoms): 14 s (200 k-points) and 15 s (4×4×4 k-mesh, spin-polarised) on 4 vCPUs (AMD EPYC).", "r²SCAN+rVV10 relaxation (8 atoms, 4×4×4 k-mesh, 5 steps): 15 s on 4 vCPUs (AMD EPYC).", "r²SCAN+rVV10 single point with band energies, 3 runs (8 atoms, 4×4×4 k-mesh): from 11 s (bands at 15 k-points) to 23 s (bands at 63 k-points) on 4 vCPUs (AMD EPYC), summing to 46 s.", "Together these used 6.8 vCPU-minutes."]}}